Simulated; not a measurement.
{"formula": "NdAlO3", "space_group": "R-3c", "property": "relaxed structure and ground state", "method": {"name": "r²SCAN+D4", "program": "our DFT code", "in_general": "The crystal is relaxed with density functional theory in our DFT code, a plane-wave PAW code, using r²SCAN+D4, with spin. That is r²SCAN, a meta-GGA functional, with the D4 correction for dispersion forces. DFT starts from a learned potential's guess (PET-MAD or PET-OMat) where that lies near the starting structure, and from the starting structure too where the guess goes far. A few collinear magnetic orders are tried wherever a moment survives, and the relaxation keeps the starting symmetry unless such an order lowers it. All this is at 0 K, for perfectly ordered crystals, without zero-point energy, spin–orbit coupling or a Hubbard U. D4 adds an attraction between pairs of atoms, whose strength goes by their elements, their numbers of neighbours and their estimated charges, and a term for triples. For many elements the pairs' strength can change abruptly with the number of neighbours, which put steps of up to 40 meV per atom in the energies of their measured crystals as we scaled the cells. Such steps turned up with Be, Na, Mg, K, Ca, Cr, Mn, Fe, Co, Ni, Rb, Sr, Tc, Ru, Pd, In, Sn, Cs, Ba, Eu, Re, Os, Tl and Pb, though seldom with some of them. Smaller ones, of up to about 7 meV per atom, also turned up with some of the other elements, most often Mo and W.", "caveats": ["Holding 4f in the core leaves false steps in formation energy. Beyond La's own error against measurement, our sesquioxides in plain r²SCAN are bound too weakly by 0.4 eV for each Pr, 0.25 for Nd and 0.1 for Sm, and too strongly by up to 0.1 for Tb to Er and 0.2 for Tm.", "The steps are smaller in alloys. The energy above competing phases mostly cancels these steps. A frozen 4f shell overstates the lanthanides' contraction. In our r²SCAN tests against measured cells, insulators' volumes were typically 2% too large with Pr or Nd and 1 to 2% too small with Dy to Tm, against 0.5% too large with Y, La or Lu.", "Our PAW files hold the 4f electrons of Nd in the core, as those of a trivalent ion, so its 4f moments and levels are left out unless a method treats that shell by name."]}, "notes": ["Nd is calculated as trivalent, with its 4f electrons held in the core, so their moment and levels are left out. Its PAW file is pslibrary's, regenerated by Quantum ESPRESSO 7.5's atomic code with an added f projector that was set by agreement with VASP.", "Holding 4f in the core leaves false steps in formation energy. Beyond La's own error against measurement, our sesquioxides in plain r²SCAN are bound too weakly by 0.4 eV for each Pr, 0.25 for Nd and 0.1 for Sm, and too strongly by up to 0.1 for Tb to Er and 0.2 for Tm. Gd's and Lu's, with 4f in the valence, are 0.15 and 0.2 too weak on that scale. The steps are smaller in alloys. The energy above competing phases mostly cancels these steps. A frozen 4f shell overstates the lanthanides' contraction. In our r²SCAN tests against measured cells, insulators' volumes were typically 2% too large with Pr or Nd and 1 to 2% too small with Dy to Tm, against 0.5% too large with Y, La or Lu."], "values": {"volume_Å3_per_atom": 10.54, "density_g_per_cm3": 6.91, "formation_energy_eV_per_atom": -3.638, "band_gap_eV": 4.77, "least_direct_gap_eV": 4.8, "magnetic_order_without_4f_moments": "none"}, "structure": {"cell": {"a": 5.323, "c": 12.885}, "sites": [["Nd", "6a", 0, 0, 0.25], ["Al", "6b", 0, 0, 0], ["O", "18e", 0.4518, 0, 0.25]], "relaxed_in": "r²SCAN+D4", "starting_structure": "a calculated one from the Materials Project", "before_relaxation": {"space_group": "R-3c", "cell": {"a": 5.331, "c": 12.89}, "sites": [["Nd", "6a", 0, 0, 0.25], ["Al", "6b", 0, 0, 0], ["O", "18e", 0.4509, 0, 0.25]]}}, "notes_on_the_results": {"notes": ["Relaxed NdAlO₃: space group R-3c, 10 atoms in the primitive cell, 10.54 Å³ per atom, 6.91 g/cm³", "Neighbours: Nd has 12 O (3 at 2.41, 6 at 2.65 and 3 at 2.92 Å) [NdO₁₂ cuboctahedron]. Al has 6 O at 1.89 Å [AlO₆ octahedron]. O has 2 Al at 1.89 Å (164° apart) and 4 Nd (1 at 2.41, 2 at 2.65 and 1 at 2.92 Å). The shortest Nd–Al distance is 3.22 Å, Nd–Nd 3.75 Å and Al–Al 3.75 Å.", "Formation energy: −3.638 eV per atom, from double hcp Nd (space group P6_3/mmc), fcc Al (space group Fm-3m) and O₂ molecules.", "Magnetism: no moments survive from a start with parallel spins. Nd's 4f moment is left out, since its 4f electrons are held in the core.", "Band gap (r²SCAN+D4): 4.77 eV, indirect, from the zone-boundary point k = (0, 0.5, 1) to Γ. The least direct gap is 4.80 eV, at Γ. Here k is in the reciprocal axes of the conventional cell."]}, "run_times": {"this_calculation": ["Our DFT code, r²SCAN+D4 single point, 2 runs (10 atoms): 3 s (7×7×7 k-mesh) and 6 s (108 k-points, spin-polarised) on 4 vCPUs (AMD EPYC).", "Our DFT code, r²SCAN+D4 relaxation (10 atoms, 108 k-points, 6 steps): 8 s on 4 vCPUs (AMD EPYC).", "Our DFT code, r²SCAN+D4 single point with band energies, 2 runs (10 atoms, 108 k-points): 3 s (bands at 16 k-points) and 4 s (bands at 66 k-points) on 4 vCPUs (AMD EPYC).", "Together these used 96 vCPU-seconds."]}}